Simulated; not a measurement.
{"formula": "NH4(HCl)4Cl", "space_group": "I4_1/a", "property": "band gap", "method": {"name": "HSE06, without phonons or spin–orbit coupling, but for the values that name the coupling", "program": "dft", "known_error": "In our tests on crystals of molecules or rare-gas atoms, HSE06's gap was 2 to 4.6 eV narrower than our G₀W₀'s and 3.8 narrower than one measured band gap, though 0.3 above one edge of absorption."}, "notes": ["HSE06's band edges were sought on its k-mesh, at points where the ground state's bands lie at or near their edges, and where its own levels pointed to a narrower gap. So a place that symmetry doesn't fix is usually taken from those bands, and is only rough.", "Coordinates of k are in the reciprocal axes of the conventional cell."], "structure": {"origin_choice": 2, "cell": {"a": 7.642, "c": 16.432}, "sites": [["N", "4a", 0, 0.25, 0.125], ["H", "16f", 0.0755, 0.1702, 0.089], ["H", "16f", 0.1323, 0.4092, 0.6926], ["Cl", "4b", 0, 0.25, 0.625], ["Cl", "16f", 0.2247, 0.0185, 0.2595]], "relaxed_in": "r²SCAN+rVV10", "starting_structure": "a guess, made by putting other elements into another crystal's structure, and relaxing or resizing it with learned potentials"}, "values": {"band_gap_eV": 6.96, "gap_type": "indirect", "valence_top_at": "near k = (0.46, 0.39, 0.03)", "conduction_bottom_at": "Γ", "least_direct_gap_eV": 7.08, "least_direct_gap_at": "Γ", "band_gap_with_spin_orbit_eV": 6.95}, "ground_state": {"method": "r²SCAN+rVV10", "program": "dft", "energy_above_hull_meV_per_atom": 14, "band_gap_eV": 6.15, "magnetic_order": "none"}, "notes_on_the_results": {"notes": ["The gap with spin–orbit coupling is HSE06's, less the 0.01 eV that the coupling takes from the gap in r²SCAN on this structure."]}, "run_times": {"this_property": ["HSE06 single point with band energies (28 atoms, 16 k-points, bands at 3 k-points): 28 s on 16 vCPUs (Intel Xeon).", "r²SCAN single point (28 atoms, 3×3×3 k-mesh): 12 s on 4 vCPUs (Intel Xeon).", "r²SCAN single point (28 atoms, 75 k-points): 8 s on 16 vCPUs (Intel Xeon).", "r²SCAN single point with band energies, 3 runs (28 atoms, 3×3×3 k-mesh): from 6 s (bands at 15 k-points) to 7 s (bands at 18 k-points) on 16 vCPUs (Intel Xeon), summing to 20 s.", "r²SCAN+SOC single point with band energies (28 atoms, 3×3×3 k-mesh, with a search for the band edges over many further k-points): 16 s on 16 vCPUs (Intel Xeon).", "Together these used 20 vCPU-minutes.", "Of these, the runs added for a study of the band edges with spin–orbit coupling (methods run: r²SCAN, r²SCAN+SOC) used 13 vCPU-minutes.", "A calculation may also rest on runs that weren't added for it."]}}